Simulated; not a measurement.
{"formula": "Y2O2(CN2)", "space_group": "P6_3/mmc", "property": "spin–orbit splittings at the band edges", "method": {"name": "r²SCAN with spin–orbit coupling", "program": "dft", "known_error": "In our tests on 11 semiconductors with no atom heavier than tellurium, r²SCAN's split-off energies were typically 5% under the measured ones (in Carrier and Wei, arXiv:cond-mat/0403409), while its gaps are usually too narrow, and its spin splittings have had only one test against measurement (Sakano et al., arXiv:1205.3005)."}, "notes": ["The bands, and so the gap, were made self-consistent with spin–orbit coupling, with no atom moved.", "The crystal has an inversion, which with time reversal keeps every level twofold, so no band's spins are split.", "Coordinates of k are in the reciprocal axes of the conventional cell.", "The remaining notes are on the crystal's structure and ground state.", "The gap in r²SCAN is typically 20 to 30% too narrow, by our tests."], "structure": {"cell": {"a": 3.707, "c": 16.368}, "sites": [["Y", "4f", "1/3", "2/3", 0.0887], ["C", "2b", 0, 0, 0.25], ["O", "4f", "1/3", "2/3", 0.5516], ["N", "4e", 0, 0, 0.175]], "relaxed_in": "r²SCAN", "starting_structure": "a calculated one from the Materials Project"}, "values": {"r²SCAN_gap_without_the_coupling_eV": 4.35, "r²SCAN_gap_with_the_coupling_eV": 4.35, "valence_top_at": "near k = (0.03, 0.03, 0)", "conduction_bottom_at": "Γ", "valence_spin_splitting_meV": 0, "valence_spin_splitting_coefficient_α_eV_Å": 0, "conduction_spin_splitting_meV": 0, "conduction_spin_splitting_coefficient_α_eV_Å": 0}, "ground_state": {"method": "r²SCAN", "program": "dft", "energy_above_hull_meV_per_atom": 0, "magnetic_order": "none"}, "notes_on_the_results": {"notes": ["Without the coupling, neither edge is a threefold level that lies clear of the other bands, so no split-off energy is given."]}, "run_times": {"this_property": ["r²SCAN+SOC single point with band energies (14 atoms, 72 k-points, with a search for the band edges over many further k-points): 9 s on 16 vCPUs (AMD EPYC)."]}}